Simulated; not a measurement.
{"series": "Capture at the levels of Al_Ge–In_Ge in germanium", "what_changes": "the charge", "about": "These values are gathered from the members' own records, and the series may have further members that aren't given here. A pair of members is compared in the methods that have both. The methods disagree on it if two put it in opposite orders, each by more than any stated margin, and it's otherwise too close to tell if one is within that margin. Signs are counted likewise. A percentage is null where the mean size is within the margin. Agreement between methods doesn't show that they're right.", "quantities": [{"quantity": "the level above the valence band, in eV", "methods_and_checks": ["DFT, in supercells of 120 to 224 sites, with the screened hybrid HSE06, r²SCAN with 1/ε∞ of exact exchange (DD-r²SCAN), the middle-range hybrid HISS and plain r²SCAN. Each has its own band edges and its own curves, along the line between the two charges' minima. A small v is a vacancy. HSE06's levels passed their lab check, missing 55 measured ones, mostly in Si, Ge and GaN, by 0.13 eV on average (10% of the gap), while HISS's and r²SCAN's failed it. HSE06's differences within a host missed by 0.14 eV, nearly their own mean size, its only three in oxides were about 0.4 eV too shallow, and no gate oxide or silicon nitride was checked."], "members": [{"member": "(0/-1)", "note": "Its own record has further notes.", "DD-r²SCAN": 0.07, "HISS": 0.21}, {"member": "(-1/-2)", "note": "Its own record has further notes.", "HSE06": 0.44, "DD-r²SCAN": 0.41, "HISS": 0.6, "r²SCAN": 0.3}]}, {"quantity": "the mean of the two charges' relaxation energies, in eV", "methods_and_checks": ["DFT, in supercells of 120 to 224 sites, with the screened hybrid HSE06, r²SCAN with 1/ε∞ of exact exchange (DD-r²SCAN), the middle-range hybrid HISS and plain r²SCAN. Each has its own band edges and its own curves, along the line between the two charges' minima. A small v is a vacancy. These missed their lab check: 20 in HSE06, mostly in GaN, were too large by 0.17 eV on average (53% of their mean), as an offset and not a factor, though changes within a host were good to 28%."], "members": [{"member": "(0/-1)", "note": "Its own record has further notes."}, {"member": "(-1/-2)", "note": "Its own record has further notes."}]}, {"quantity": "the classical barrier to capturing an electron, in eV, where the level is in the gap and the curves give one under 2.5", "methods_and_checks": ["DFT, in supercells of 120 to 224 sites, with the screened hybrid HSE06, r²SCAN with 1/ε∞ of exact exchange (DD-r²SCAN), the middle-range hybrid HISS and plain r²SCAN. Each has its own band edges and its own curves, along the line between the two charges' minima. A small v is a vacancy. These missed their lab check: half of 16 in HSE06 were 0.12 to 2.3 eV where the measured activation energy is under 0.09, so a high one doesn't show that the real capture is slow."], "members": [{"member": "(0/-1)", "note": "Its own record has further notes. HSE06's, DD-r²SCAN's and HISS's rest on an extended curve."}, {"member": "(-1/-2)", "note": "Its own record has further notes.", "DD-r²SCAN": 0.03, "HISS": 0.08, "r²SCAN": 0.0}]}, {"quantity": "the classical barrier to capturing a hole, in eV, where the level is in the gap and the curves give one under 2.5"}]}